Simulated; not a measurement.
{"formula": "NaTl2AcBr6", "space_group": "P2_1/c", "property": "orbital make-up of the electronic states", "method": {"name": "r²SCAN+rVV10, with Löwdin's projections of the states", "program": "our DFT code", "known_error": "In our tests on 61 crystals, our DFT code and VASP agreed within 0.05 eV on a centre and 1 point on a share nine times in ten, but another choice of orbitals often changes a share by 10 to 60% of itself, and typically moves a centre by 0.1 eV, or by 0.3 for an early metal's d and 0.7 for a metal's p."}, "notes": ["Our DFT code projects the states on free atoms' orbitals, made orthogonal by Löwdin's method, and our own script averages over energy, so counts and shares are approximate.", "A shell's centre is the mean energy of the middle 80% of its filled states, over all its element's atoms, and its marks are the means around their 10% and 90% points. Its count includes its share of the bonds, so a formally empty shell has one too.", "Energies are from the valence-band top, and states are counted down to −12 eV, or −17 for Tl 6s, Tl 6p, Ac 6d and Br 4p. A shell may have gaps between its marks, so its centre is a mean and needn't be a level. Weight in a distant band can pull a mark far out, and the centre too.", "The shares of the highest filled and the lowest empty state are means over any states that are degenerate with them. Those within 0.3 eV can differ, since a flatter band nearby can outweigh that state.", "The rest of the states lies in shells that aren't named, such as most elements' outer s, or in no orbital, as between the atoms. Most metals' empty p shells aren't projected on, so their neighbours' counts and shares take in part of that weight.", "The d shell of Ac is wide enough to take in part of the neighbours' states, so its weight in the filled states can be too high.", "The f shell of Ac is empty in the free atom, so its count is mixed in from other states, and its weight in the filled states depends much on the projection.", "These states are calculated without spin–orbit coupling, which would split Br 4p and Tl 6p.", "The remaining notes are on the crystal's structure and ground state.", "Without spin–orbit coupling, the gap in r²SCAN+rVV10 of a halide of Tl or Pb is typically about 10% too narrow.", "With spin–orbit coupling a gap in r²SCAN+rVV10 is usually too narrow, so it needn't be nearer the real one than the gap without."], "values": {"filled_shells": {"Tl 6s": {"electrons_per_atom": 1.9, "centre_eV": -3.19, "lower_mark_eV": -4.3, "upper_mark_eV": -0.2}, "Tl 6p": {"electrons_per_atom": 0.8, "centre_eV": null, "lower_mark_eV": null, "upper_mark_eV": -1.2}, "Ac 6d": {"electrons_per_atom": 1.6, "centre_eV": null, "lower_mark_eV": null, "upper_mark_eV": -1.1}, "Ac 5f": {"electrons_per_atom": 0.4, "centre_eV": -1.32, "lower_mark_eV": -3.2, "upper_mark_eV": -0.7}, "Br 4p": {"electrons_per_atom": 5.4, "centre_eV": -1.44, "lower_mark_eV": -2.6, "upper_mark_eV": -0.6}}, "shares_within_0.3_eV_of_the_valence_band_top_percent": {"Br 4p": 69, "Tl 6s": 27, "Ac 6d": 2, "Ac 5f": 1, "Tl 6p": 1, "the rest": 1}, "shares_within_0.3_eV_of_the_conduction_band_bottom_percent": {"Tl 6p": 61, "Ac 6d": 20, "Br 4p": 7, "Ac 5f": 1, "the rest": 11}, "shares_of_the_highest_filled_state_percent": {"Br 4p": 72, "Tl 6s": 25, "Ac 5f": 1, "the rest": 1}, "shares_of_the_lowest_empty_state_percent": {"Tl 6p": 60, "Ac 6d": 24, "Br 4p": 6, "the rest": 11}}, "structure": {"cell": {"a": 7.466, "b": 8.328, "c": 13.193, "beta": 122.74}, "sites": [["Na", "2a", 0, 0, 0], ["Tl", "4e", 0.2061, 0.0957, 0.746], ["Ac", "2d", 0.5, 0, 0.5], ["Br", "4e", 0.1069, 0.186, 0.4424], ["Br", "4e", 0.2657, 0.6834, 0.4398], ["Br", "4e", 0.3751, 0.0364, 0.2418]], "relaxed_in": "r²SCAN+rVV10", "starting_structure": "a calculated one from the Alexandria database"}, "ground_state": {"method": "r²SCAN+rVV10", "program": "our DFT code", "energy_above_hull_meV_per_atom": 61, "magnetic_order": "none"}, "notes_on_the_results": {"notes": ["Part of Tl 6p lies far down, among the s bands, which pull its lower mark down to −14.0 eV, and can pull its centre too, which comes out at −3.63 eV, so neither is given as a value.", "Part of Ac 6d lies far down, among the s bands, which pull its lower mark down to −13.7 eV, and can pull its centre too, which comes out at −3.77 eV, so neither is given as a value."]}, "run_times": {"this_property": ["Our DFT code, r²SCAN+rVV10 single point with density of states (20 atoms, 36 k-points, 280-point k-mesh for the density of states): 1.9 min on 16 vCPUs (Intel Xeon)."]}}